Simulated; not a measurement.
{"formula": "Y2CoIrGa4", "space_group": "Amm2", "property": "orbital make-up of the electronic states", "method": {"name": "r²SCAN, with Löwdin's projections of the states", "program": "our DFT code", "known_error": "In our tests on 61 crystals, our DFT code and VASP agreed within 0.05 eV on a centre and 1 point on a share nine times in ten, but another choice of orbitals often changes a share by 10 to 60% of itself, and typically moves a centre by 0.1 eV, or by 0.3 for an early metal's d and 0.7 for a metal's p."}, "notes": ["Our DFT code projects the states on free atoms' orbitals, made orthogonal by Löwdin's method, and our own script averages over energy, so counts and shares are approximate.", "A shell's centre is the mean energy of the middle 80% of its filled states, over all its element's atoms, and its marks are the means around their 10% and 90% points. Its count includes its share of the bonds, so a formally empty shell has one too.", "Energies are from the Fermi level, and states are counted down to −12 eV, or −17 for Y 4d, Ga 4s and Ga 4p. A shell may have gaps between its marks, so its centre is a mean and needn't be a level. Weight in a distant band can pull a mark far out, and the centre too.", "Densities of states are of both spins, and are converged to about 5%, except beside narrow peaks and in dips. Those at the Fermi level are averaged over about 0.1 eV, so beside a steep edge they take in its tail.", "The rest of the states lies in shells that aren't named, such as most elements' outer s, or in no orbital, as between the atoms. Most metals' empty p shells aren't projected on, so their neighbours' counts and shares take in part of that weight.", "The d shell of Y is wide enough to take in part of the neighbours' states, so its weight in the filled states and at the Fermi level can be too high.", "These states are calculated without spin–orbit coupling, which would split Ir 5d.", "The remaining notes are on the crystal's structure and ground state.", "r²SCAN puts the magnetic metals Cr, Fe and Co too low in energy beside many of their compounds, so one that has been made can seem unstable, most of all where that element is among its competing phases.", "r²SCAN can give a metal moments that are too large, or that the real one lacks, and can choose the wrong order."], "structure": {"cell": {"a": 6.716, "b": 4.174, "c": 10.171}, "sites": [["Y", "2a", 0, 0, 0], ["Y", "2b", 0.5, 0, 0.1504], ["Co", "2a", 0, 0, 0.2854], ["Ir", "2b", 0.5, 0, 0.8679], ["Ga", "4c", 0.188, 0, 0.7172], ["Ga", "4c", 0.2975, 0, 0.4298]], "relaxed_in": "r²SCAN", "starting_structure": "a calculated one from the Open Quantum Materials Database"}, "values": {"filled_shells": {"Y 4d": {"electrons_per_atom": 2.1, "centre_eV": -2.56, "lower_mark_eV": -6.9, "upper_mark_eV": -0.3}, "Co 3d": {"electrons_per_atom": 7.9, "centre_eV": -1.59, "lower_mark_eV": -2.9, "upper_mark_eV": -0.5}, "Ir 5d": {"electrons_per_atom": 8.1, "centre_eV": -2.79, "lower_mark_eV": -4.7, "upper_mark_eV": -1.1}, "Ga 4s": {"electrons_per_atom": 1.1, "centre_eV": -6.68, "lower_mark_eV": -9.1, "upper_mark_eV": -2.4}, "Ga 4p": {"electrons_per_atom": 2.2, "centre_eV": -2.97, "lower_mark_eV": -7.1, "upper_mark_eV": -0.5}}, "states_at_the_fermi_level_per_eV_per_atom": 0.68, "mean_states_per_eV_per_atom_in_ranges_from_the_fermi_level": {"−1.5 to 0 eV": 0.79, "−0.3 to 0 eV": 0.66, "0 to 0.3 eV": 0.55, "0 to 1.5 eV": 0.36}, "shares_at_the_fermi_level_percent": {"Y 4d": 28, "Ga 4p": 28, "Co 3d": 26, "Ir 5d": 9, "Ga 4s": 3, "the rest": 6}, "states_at_the_fermi_level_per_eV_per_atom_of_its_element": {"Y 4d": 0.77, "Co 3d": 1.43, "Ir 5d": 0.47, "Ga 4s": 0.042, "Ga 4p": 0.38}}, "ground_state": {"method": "r²SCAN", "program": "our DFT code", "energy_above_hull_meV_per_atom": 54, "magnetic_order": "antiferromagnetic"}, "notes_on_the_results": {"notes": ["Within 1.5 eV of the Fermi level the density of states, per eV and atom and averaged over about 0.1 eV, is highest (1.15) at −0.80 eV. Within 1.5 eV of the Fermi level it is lowest (0.23) at +1.10 eV.", "The remaining notes are on the crystal's structure and ground state.", "Against the structure on which the magnetic orders were first compared, the lowest one's relaxation shifts atoms by up to 0.06 Å."]}, "run_times": {"this_property": ["Our DFT code, r²SCAN single point with density of states (16 atoms, 252 k-points, 1,300-point k-mesh for the density of states, spin-polarised): 4.5 min on 16 vCPUs (AMD EPYC)."]}}